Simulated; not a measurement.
{"formula": "WO(P2O7)", "space_group": "Pnma", "property": "one free layer's structure and bands, and the energy to peel it off the crystal", "method": {"name": "r²SCAN+rVV10, with HSE06 for the gap that is marked so", "program": "dft", "known_error": "In our tests its exfoliation energies lay within the wide scatter of measurements for three crystals and 35% under the one measurement for a fourth, the gaps of 11 monolayers were on average a fifth narrower than tunnelling spectra give on a substrate (which itself narrows them), and the ionisation energies of three dichalcogenides were within 0.15 eV of the usual values on a substrate, so that with the narrow gaps their affinities came out 0.4 to 0.6 eV too large, while wide-gap BN's ionisation energy was 1.5 eV too small. Those tests were all without HSE06."}, "notes": ["The layer's other figures leave out spin–orbit coupling.", "The shortest contact between the crystal's layers is O–O.", "The layer was relaxed with about 14 Å of vacuum between its images, keeping its symmetry, and wasn't tested for distortions or unstable vibrations. Its cell is converged to about 0.3% by its stress, with any steps made between relaxations in fixed cells.", "The space group and the ground state are the bulk crystal's, as are the sizes of the errors in the later notes, though their warnings about the method hold for the layer too.", "The remaining notes are on the crystal's structure and ground state.", "A real form can lie above another if it is made at high pressure or temperature. DFT can also misrank two forms, as r²SCAN puts rutile above anatase, and hcp Co above bcc.", "The gap in r²SCAN+rVV10 is typically 20 to 30% too narrow, by our tests."], "caution": "Some of these results are doubtful; see the notes after them.", "structure": {"free_layer": {"layer_group_in_its_standard_setting": "pm2_1n", "cell": {"a": 5.181, "b": 6.56, "gamma": 90.0}, "columns": ["element", "x", "y", "height_Å"], "atoms": [["W", 0.0, 0.0304, -2.001], ["W", 0.5, 0.5304, 2.001], ["P", 0.5, 0.3026, -2.836], ["P", 0.5, 0.692, -1.406], ["P", 0.0, 0.192, 1.406], ["P", 0.0, 0.8026, 2.836], ["O", 0.5, 0.2387, -4.219], ["O", 0.0, 0.9893, -3.652], ["O", 0.5, 0.5457, -2.662], ["O", 0.2631, 0.2352, -1.95], ["O", 0.7369, 0.2352, -1.95], ["O", 0.2609, 0.8254, -1.56], ["O", 0.7391, 0.8254, -1.56], ["O", 0.5, 0.5709, -0.15], ["O", 0.0, 0.0709, 0.15], ["O", 0.2391, 0.3254, 1.56], ["O", 0.7609, 0.3254, 1.56], ["O", 0.2369, 0.7352, 1.95], ["O", 0.7631, 0.7352, 1.95], ["O", 0.0, 0.0457, 2.662], ["O", 0.5, 0.4893, 3.652], ["O", 0.0, 0.7387, 4.219]], "relaxed_in": "r²SCAN+rVV10"}, "bulk_crystal": {"cell": {"a": 16.354, "b": 5.164, "c": 6.64}, "sites": [["W", "4c", 0.1254, 0.25, 0.1158], ["P", "4c", 0.3333, 0.25, 0.2854], ["P", "4c", 0.4254, 0.25, 0.9001], ["O", "4c", 0.0131, 0.25, 0.6371], ["O", "4c", 0.0243, 0.25, 0.0697], ["O", "4c", 0.2546, 0.25, 0.173], ["O", "4c", 0.4065, 0.25, 0.134], ["O", "8d", 0.1248, 0.5143, 0.318], ["O", "8d", 0.1556, 0.5104, 0.9171]], "relaxed_in": "r²SCAN+rVV10", "starting_structure": "a calculated one from the Materials Project"}}, "values": {"exfoliation_energy_meV_per_Å2": 36.6, "exfoliation_energy_meV_per_atom": 57, "layer_band_gap_eV": 2.5, "layer_gap_is_direct": true, "layer_valence_top_at": "Γ", "layer_conduction_bottom_at": "Γ", "layer_band_gap_hse06_eV": 3.62, "layer_band_gap_with_spin_orbit_eV": 2.48, "layer_ionisation_energy_eV": 9.69, "layer_electron_affinity_eV": 7.19, "layer_magnetic_order": "none", "layer_thickness_between_outermost_nuclei_Å": 8.44, "layer_strain_when_freed_percent": {"least": -1.2, "greatest": 0.3}, "layer_spacing_in_the_crystal_Å": 8.18, "shortest_contact_between_layers_Å": 2.75}, "ground_state": {"method": "r²SCAN+rVV10", "program": "dft", "energy_above_hull_meV_per_atom": 14, "magnetic_order": "none"}, "notes_on_the_results": {"notes": ["Where the edges lie is less sure than the gap, since other valleys may come close.", "In HSE06, by the DFT code, at the same positions and without spin–orbit coupling, the layer's gap is 3.62 eV, direct or nearly so. The crystal's gap in HSE06 is 3.64 eV.", "In the DFT code's r²SCAN+rVV10, the layer's gap is 2.48 eV with spin–orbit coupling and 2.50 eV without.", "The remaining notes are on the crystal's structure and ground state.", "The crystal lies 14 meV per atom above another structure of this formula, one from the Materials Project in space group C2/m."]}, "run_times": {"this_property": ["r²SCAN+rVV10 single point, 3 runs (44 atoms, 40 k-points): 16 to 18 s each on 16 vCPUs (AMD EPYC), summing to 50 s.", "r²SCAN+rVV10 single point, 3 runs (22 atoms, cell with vacuum): from 33 s (12 k-points) to 42 s (20 k-points) on 4 vCPUs (AMD EPYC), summing to 1.9 min.", "r²SCAN+rVV10 relaxation in a fixed cell, 4 runs (22 atoms, 20 k-points, cell with vacuum): from 21 s (8 steps) to 25 s (9 steps) on 16 vCPUs (AMD EPYC), summing to 94 s.", "r²SCAN+rVV10 single point with band energies, 4 runs (22 atoms, cell with vacuum): from 14 s (20 k-points, bands at 8 k-points) to 29 s (20 k-points, bands at 43 k-points) on 16 vCPUs (AMD EPYC), summing to 84 s.", "HSE06 single point with band energies (22 atoms, 18 k-points, bands at 1 k-point, cell with vacuum): 44 s on 32 vCPUs (AMD EPYC).", "HSE06 single point (44 atoms, 18 k-points): 24 s on 32 vCPUs (AMD EPYC).", "r²SCAN+rVV10+SOC single point with band energies (22 atoms, 12 k-points, bands at 11 k-points, cell with vacuum): 48 s on 16 vCPUs (AMD EPYC).", "Together these used 2.0 vCPU-hours."]}}